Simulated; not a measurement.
{"title": "The resistivity that Al2La's own point defects add", "method": "Plane-wave PAW DFT, at 570 eV with a Fermi–Dirac smearing of 0.1 eV. In a small cell of 96 sites, r²SCAN relaxed each defect from one or more shaken starts with no symmetry, and the lowest end was searched for lower electronic and magnetic states in each functional but LAK, which is run without spin, and only where r²SCAN finds no moment. A moment that gains under 0.01 eV is dropped. That form, and up to two within 0.2 eV of it, were then relaxed with their symmetry held in a large cell of 192 sites at the crystal's own lattice, which chose between them. The resistivity is that of a lone defect in the infinite metal, to all orders in the large cell's self-consistent potential (on 3×3×3 k-points), and is averaged over its equivalent sites and orientations. One at.% is one defect for each 100 of the crystal's atoms. For each self-interstitial (Al and La), one further start was the lowest form of our separate search, in which a learned potential proposed forms and DFT relaxed them. Its end was ranked in the large cell too, and is taken if it's lower by about 0.02 eV or more. PBEsol, RPBE and LAK take the same structure, scaled to their own volume of the crystal. It's the cold, dilute limit, with no phonons, clusters or Kondo effect, and with no spin–orbit coupling unless that is named.", "our tests": "In our r²SCAN tests on about ten symmetric defects in six good metals, a denser mesh or a smearing of 0.04 eV changed the resistivity by at most 2%, and a cell of half the size by at most 4% (or 5% for one very weak scatterer). On 28 impurities' places, about twice as many fresh starts of the same kinds found nothing lower by more than about 0.01 eV, but other kinds of start often did. The functionals' spread is no bound on the error.", "lab check": "This method passed its lab check on elemental metals. The main method differed from the measured residual resistivities of 67 solutes and vacancies, in 12 elemental metals, by 30% on average, where our limit for passing is 35%. The 6 vacancies were off by a factor of 1.6 on average (5 too high), and the 12 solutes in cobalt by a factor of 1.6 on average (11 too low). The worst was a magnetic solute, too low by a factor of 4.9 in r²SCAN, but within a quarter in three other functionals. The main method differed from 6 less certain values, among them Ru's only two, by a factor of 2.3 on average. We found no measurement for Rh, Ir or a compound.", "host": {"formula": "Al2La", "structure": "C15", "space group": "Fd-3m (227)", "a, b and c in r²SCAN, Å": [8.135, 8.135, 8.135]}, "defects": [{"defect": "La as an extra atom that has pushed Al off its site", "the added resistivity in the dilute limit, in µΩ·cm per at.%, as a mean over directions": {"r²SCAN": 82.3, "PBEsol": 75.8, "RPBE": 76.3, "LAK": 83.9}, "the methods' range, as % of their mean": 10, "that resistivity from the small cell, in r²SCAN": {"relaxed": 80.2}, "the relaxed defect, in r²SCAN": {"nearest atoms' distances from it, Å (and those of their sites in the perfect crystal)": ["1 Al at 2.98 (0.12)", "3 Al at 3.06 (2.78)", "3 Al at 3.13 (2.98)", "3 La at 3.45 (3.35)", "3 La at 3.59 (3.40)"], "largest move of a host atom, Å": 3.1, "swelling of the crystal at a fixed number of sites, Å³, from the stress": 59.6}, "search": {"starts": 5, "of which ended in this form": 1, "next lowest ends, in r²SCAN": [{"eV higher, in the large cell": 1.51, "nearest atoms": {"La": 2, "Al": 5}, "shortest distance, Å": 2.72}, {"eV higher, in the large cell": 1.63, "nearest atoms": {"La": 1, "Al": 3}, "shortest distance, Å": 2.69}]}, "doubts": ["Some of these results are doubtful; see the notes after them."], "notes_on_the_results": {"doubts": ["A host atom has moved 3.10 Å from its site, so the method is less reliable for it."]}}, {"defect": "Al between the sites", "the added resistivity in the dilute limit, in µΩ·cm per at.%, as a mean over directions": {"r²SCAN": 19.1, "PBEsol": 16.3, "RPBE": 17.5, "LAK": 22.8}, "the methods' range, as % of their mean": 34, "that resistivity from the small cell, in r²SCAN": {"relaxed": 17.6}, "the relaxed defect, in r²SCAN": {"nearest atoms' distances from it, Å (and those of their sites in the perfect crystal)": ["4 Al at 2.42 (1.76)"], "largest move of a host atom, Å": 0.66, "swelling of the crystal at a fixed number of sites, Å³, from the stress": 38.8}, "search": {"starts": 5, "of which ended in this form": 1, "next lowest ends, in r²SCAN": [{"eV higher, in the large cell": 0.48, "nearest atoms": {"Al": 3, "La": 1}, "shortest distance, Å": 2.46}]}, "doubts": ["Some of these results are doubtful; see the notes after them."], "notes_on_the_results": {"doubts": ["A host atom has moved 0.66 Å from its site, so the method is less reliable for it.", "In r²SCAN, PBEsol and LAK the program warns that the defect's disturbance fills the supercell."]}}, {"defect": "a vacancy on the La site", "the added resistivity in the dilute limit, in µΩ·cm per at.%, as a mean over directions": {"r²SCAN": 31.9, "PBEsol": 29.8, "RPBE": 32.3, "LAK": 35.6}, "the methods' range, as % of their mean": 18, "that resistivity from the small cell, in r²SCAN": {"relaxed": 34.9, "with the host's atoms left on their sites": 26.8}, "the relaxed defect, in r²SCAN": {"nearest atoms' distances from the empty site, Å (and those of their sites in the perfect crystal)": ["4 La at 3.26 (3.52)", "12 Al at 3.42 (3.37)"], "largest move of a host atom, Å": 0.26, "swelling of the crystal at a fixed number of sites, Å³, from the stress": -8.0}, "search": {"starts": 1}}, {"defect": "a vacancy on the Al site", "the added resistivity in the dilute limit, in µΩ·cm per at.%, as a mean over directions": {"r²SCAN": 27.6, "PBEsol": 26.1, "RPBE": 25.6, "LAK": 28.2}, "the methods' range, as % of their mean": 10, "that resistivity from the small cell, in r²SCAN": {"relaxed": 29.3, "with the host's atoms left on their sites": 24.7}, "the relaxed defect, in r²SCAN": {"nearest atoms' distances from the empty site, Å (and those of their sites in the perfect crystal)": ["6 Al at 2.91 (2.88)", "6 La at 3.36 (3.37)"], "largest move of a host atom, Å": 0.08, "swelling of the crystal at a fixed number of sites, Å³, from the stress": -3.7}, "search": {"starts": 1}}, {"defect": "La on the Al site", "the added resistivity in the dilute limit, in µΩ·cm per at.%, as a mean over directions": {"r²SCAN": 58.2, "PBEsol": 54.0, "RPBE": 53.4, "LAK": 57.9}, "the methods' range, as % of their mean": 9, "that resistivity from the small cell, in r²SCAN": {"relaxed": 59.6, "with the host's atoms left on their sites": 54.8}, "the relaxed defect, in r²SCAN": {"nearest atoms' distances from it, Å (and those of their sites in the perfect crystal)": ["6 Al at 3.05 (2.88)", "6 La at 3.48 (3.37)"], "largest move of a host atom, Å": 0.17, "swelling of the crystal at a fixed number of sites, Å³, from the stress": 24.7, "Bader charge, e": 0.37, "host atoms' median Bader charges, e": {"La": 1.1, "Al": -0.55}}, "search": {"starts": 1}}, {"defect": "Al bound to a vacancy on the La site", "the added resistivity in the dilute limit, in µΩ·cm per at.%, as a mean over directions": {"r²SCAN": 38.1, "PBEsol": 35.2, "RPBE": 38.1, "LAK": 41.4}, "the methods' range, as % of their mean": 16, "that resistivity from the small cell, in r²SCAN": {"relaxed": 39.8, "with the host's atoms left on their sites": 34.8}, "the relaxed defect, in r²SCAN": {"nearest atoms' distances from it, Å (and those of their sites in the perfect crystal)": ["3 Al at 2.83 (2.81)", "3 La at 3.24 (3.36)", "3 Al at 3.31 (3.32)"], "largest move of a host atom, Å": 0.35, "distance from the site's middle, Å": 0.66, "swelling of the crystal at a fixed number of sites, Å³, from the stress": -7.4, "Bader charge, e": -0.18, "host atoms' median Bader charges, e": {"La": 1.1, "Al": -0.55}}, "search": {"starts": 1}}], "off its composition": {"about": "The host's chemical potentials are those of dilute vacancies and antisites (and of any self-interstitials that were calculated) at a low temperature. An excess is held by the commonest of them, as long as that has under 2% of its sites at 400 °C. Near that limit, or near a switch, several defects share it. In our tests the given value was then up to 45% off at that limit, and up to severalfold or more at a switch. No second phase is allowed for, so a real compound may not get that far off its composition.", "energies of formation at the exact composition, eV": {"La as an extra atom that has pushed Al off its site": {"r²SCAN": 4.53, "PBEsol": 4.55, "RPBE": 4.06}, "Al between the sites": {"r²SCAN": 3.03, "PBEsol": 3.44, "RPBE": 3.01}, "a vacancy on the La site": {"r²SCAN": 1.39, "PBEsol": 1.48, "RPBE": 1.28}, "a vacancy on the Al site": {"r²SCAN": 1.39, "PBEsol": 1.48, "RPBE": 1.28}, "La on the Al site": {"r²SCAN": 2.19, "PBEsol": 2.07, "RPBE": 1.83}, "Al bound to a vacancy on the La site": {"r²SCAN": 1.78, "PBEsol": 1.52, "RPBE": 1.62}}, "the switch for Al": "As the excess grows another defect takes it over, unless a second phase forms first. In equilibrium at 400 °C, with no vibrations, the fraction of their sites that each has at that switch is about 3e-05 in r²SCAN, 4e-11 in PBEsol and 3e-05 in RPBE.", "an excess of Al, below the switch": {"is held by": {"r²SCAN": "a vacancy on the La site", "PBEsol": "a vacancy on the La site", "RPBE": "a vacancy on the La site"}, "added resistivity in the dilute limit, µΩ·cm for each at.% more Al": {"r²SCAN": 47.9, "PBEsol": 44.7, "RPBE": 48.4}}, "an excess of Al, above the switch": {"is held by": {"r²SCAN": "Al bound to a vacancy on the La site", "PBEsol": "Al bound to a vacancy on the La site", "RPBE": "Al bound to a vacancy on the La site"}, "added resistivity in the dilute limit, µΩ·cm for each at.% more Al": {"r²SCAN": 38.1, "PBEsol": 35.2, "RPBE": 38.1}}, "the switch for La": "As the excess grows another defect takes it over, unless a second phase forms first. In equilibrium at 400 °C, with no vibrations, the fraction of their sites that each has at that switch is about 4e-08 in r²SCAN, 1e-09 in PBEsol and 3e-08 in RPBE.", "an excess of La, below the switch": {"is held by": {"r²SCAN": "a vacancy on the Al site", "PBEsol": "a vacancy on the Al site", "RPBE": "a vacancy on the Al site"}, "added resistivity in the dilute limit, µΩ·cm for each at.% more La": {"r²SCAN": 82.8, "PBEsol": 78.3, "RPBE": 76.8}}, "an excess of La, above the switch": {"is held by": {"r²SCAN": "La on the Al site", "PBEsol": "La on the Al site", "RPBE": "La on the Al site"}, "added resistivity in the dilute limit, µΩ·cm for each at.% more La": {"r²SCAN": 58.2, "PBEsol": 54.0, "RPBE": 53.4}}}, "series": ["The resistivity of compounds for wiring that are off their composition", "The resistivity of self-interstitials in conductors for wiring", "The resistivity of vacancies in conductors for wiring", "The resistivity of antisites in conductors for wiring"], "structures, in r²SCAN": {"crystal": {"primitive vectors, Å": [[0.0, 4.0677, 4.0677], [4.0677, 0.0, 4.0677], [4.0677, 4.0677, 0.0]], "atoms, Å": ["La 0 0 0", "La 2.0338 2.0338 2.0338", "Al 5.0846 5.0846 5.0846", "Al 5.0846 3.0508 3.0508", "Al 3.0508 5.0846 3.0508", "Al 3.0508 3.0508 5.0846"], "supercell, in primitive vectors": [[-2, 2, -2], [2, -2, -2], [-2, -2, 2]]}, "La as an extra atom that has pushed Al off its site": {"place in the crystal, Å": [-3.122, 3.122, 3.122], "nearest atoms, from there": ["La 0 0 0", "Al -1.719 1.719 1.719", "Al 0.684 2.112 2.112", "Al -2.112 2.112 -0.684", "Al -2.112 -0.684 2.112", "Al 0.096 -2.214 -2.214", "Al 2.214 -0.096 -2.214", "Al 2.214 -2.214 -0.096", "La 1.141 -1.141 3.055", "La 1.141 3.055 -1.141", "La -3.055 -1.141 -1.141", "La 3.332 0.954 0.954", "La -0.954 -3.332 0.954", "La -0.954 0.954 -3.332", "La -4.826 0.978 0.978", "La -0.978 4.826 0.978", "La -0.978 0.978 4.826", "Al -1.996 -2.137 -4.178", "Al -1.996 -4.178 -2.137", "Al 4.178 1.996 -2.137", "Al 2.137 1.996 -4.178", "Al 4.178 -2.137 1.996", "Al 2.137 -4.178 1.996"]}, "Al between the sites": {"place in the crystal, Å": [0.0, -12.203, 0.0], "nearest atoms, from there": ["Al 0 0 0", "Al 1.397 1.397 1.397", "Al 1.397 -1.397 -1.397", "Al -1.397 1.397 -1.397", "Al -1.397 -1.397 1.397", "La 1.987 1.987 -1.987", "La -1.987 1.987 1.987", "La -1.987 -1.987 -1.987", "La 1.987 -1.987 1.987", "La 0 0 4.051", "La 0 0 -4.051", "La -4.051 0 0", "La 0 4.051 0", "La 4.051 0 0", "La 0 -4.051 0", "Al -1.03 3.191 -3.191", "Al 3.191 3.191 1.03", "Al 1.03 -3.191 -3.191", "Al 3.191 -1.03 -3.191", "Al -3.191 3.191 -1.03", "Al 3.191 -3.191 -1.03", "Al 1.03 3.191 3.191", "Al -3.191 1.03 -3.191", "Al -3.191 -3.191 1.03", "Al -1.03 -3.191 3.191", "Al 3.191 1.03 3.191", "Al -3.191 -1.03 3.191"]}, "a vacancy on the La site": {"place in the crystal, Å": [0.0, 0.0, 0.0], "nearest atoms, from there": ["La 1.881 -1.881 -1.881", "La -1.881 1.881 -1.881", "La -1.881 -1.881 1.881", "La 1.881 1.881 1.881", "Al 1.047 1.047 -3.088", "Al -1.047 -1.047 -3.088", "Al 1.047 -3.088 1.047", "Al -1.047 -3.088 -1.047", "Al 3.088 1.047 -1.047", "Al 3.088 -1.047 1.047", "Al -3.088 1.047 1.047", "Al -3.088 -1.047 -1.047", "Al 1.047 3.088 -1.047", "Al -1.047 3.088 1.047", "Al 1.047 -1.047 3.088", "Al -1.047 1.047 3.088"]}, "a vacancy on the Al site": {"place in the crystal, Å": [5.085, 5.085, 5.085], "nearest atoms, from there": ["Al 0.055 2.057 2.057", "Al 2.057 0.055 2.057", "Al 2.057 2.057 0.055", "Al -0.055 -2.057 -2.057", "Al -2.057 -0.055 -2.057", "Al -2.057 -2.057 -0.055", "La -3.046 1.004 1.004", "La 3.046 -1.004 -1.004", "La -1.004 3.046 -1.004", "La -1.004 -1.004 3.046", "La 1.004 -3.046 1.004", "La 1.004 1.004 -3.046", "Al -2.035 4.064 2.041", "Al -2.035 2.041 4.064", "Al -2.041 -4.064 2.035", "Al -2.041 2.035 -4.064", "Al -4.064 -2.041 2.035", "Al -4.064 2.035 -2.041", "Al 4.064 -2.035 2.041", "Al 2.041 -2.035 4.064", "Al 4.064 2.041 -2.035", "Al 2.041 4.064 -2.035", "Al 2.035 -2.041 -4.064", "Al 2.035 -4.064 -2.041"]}, "La on the Al site": {"place in the crystal, Å": [5.085, 5.085, 5.085], "nearest atoms, from there": ["La 0 0 0", "Al -0.006 2.157 2.157", "Al 2.157 -0.006 2.157", "Al 2.157 2.157 -0.006", "Al 0.006 -2.157 -2.157", "Al -2.157 0.006 -2.157", "Al -2.157 -2.157 0.006", "La -3.135 1.06 1.06", "La 3.135 -1.06 -1.06", "La -1.06 3.135 -1.06", "La -1.06 -1.06 3.135", "La 1.06 -3.135 1.06", "La 1.06 1.06 -3.135", "Al -2.067 4.104 2.056", "Al -2.067 2.056 4.104", "Al -2.056 -4.104 2.067", "Al -2.056 2.067 -4.104", "Al -4.104 -2.056 2.067", "Al -4.104 2.067 -2.056", "Al 4.104 -2.067 2.056", "Al 2.056 -2.067 4.104", "Al 4.104 2.056 -2.067", "Al 2.056 4.104 -2.067", "Al 2.067 -2.056 -4.104", "Al 2.067 -4.104 -2.056"]}, "Al bound to a vacancy on the La site": {"place in the crystal, Å": [0.0, 0.0, 0.0], "nearest atoms, from there": ["Al 0.383 0.383 -0.383", "La -1.834 -1.834 1.834", "Al -1.034 -1.034 -3.02", "Al 3.02 -1.034 1.034", "Al -1.034 3.02 1.034", "Al 1.026 1.026 -3.06", "Al 3.06 1.026 -1.026", "Al 1.026 3.06 -1.026", "La 1.955 -1.978 -1.955", "La -1.978 1.955 -1.955", "La 1.955 1.955 1.978", "Al 1.062 -3.083 1.03", "Al -1.03 -3.083 -1.062", "Al -3.083 1.062 1.03", "Al -3.083 -1.03 -1.062", "Al 1.062 -1.03 3.083", "Al -1.03 1.062 3.083", "Al -1.003 -5.061 1.003", "Al -5.061 -1.003 1.003", "Al -1.003 -1.003 5.061", "Al 1.003 -1.012 -5.068", "Al -1.012 1.003 -5.068", "Al 5.068 1.003 1.012", "Al 5.068 -1.012 -1.003", "Al 1.003 5.068 1.012", "Al -1.012 5.068 -1.003"]}}, "run_times": ["r²SCAN relaxation of the perfect crystal (6 atoms): 13 s on 8 vCPUs (AMD EPYC).", "r²SCAN relaxations from several starts, without symmetry, in the DFT code, 8 runs (95 to 97 atoms): 586 to 3,209 s each on 16 vCPUs (AMD EPYC, Intel Xeon).", "r²SCAN relaxation, in which at least one calculation stopped for want of memory: 111 s on 16 vCPUs (AMD EPYC).", "r²SCAN relaxation (193 atoms): 33 s on one H200.", "r²SCAN relaxation, 8 runs (191 to 193 atoms): 181 to 598 s each on 16 vCPUs (AMD EPYC, Intel Xeon).", "r²SCAN search for lower electronic states in the DFT code, 6 runs (95 to 97 atoms): 333 to 725 s each on 16 vCPUs (AMD EPYC, Intel Xeon).", "PBEsol stresses of the perfect crystal, for its volume, in the DFT code (6 atoms): 17 s on 8 vCPUs (AMD EPYC).", "PBEsol search for lower electronic states in the DFT code, 6 runs (95 to 97 atoms): 233 to 759 s each on 16 vCPUs (AMD EPYC, Intel Xeon).", "RPBE stresses of the perfect crystal, for its volume, in the DFT code (6 atoms): 27 s on 8 vCPUs (Intel Xeon).", "RPBE search for lower electronic states in the DFT code, 6 runs (95 to 97 atoms): 281 to 351 s each on 16 vCPUs (AMD EPYC).", "r²SCAN residual resistivity in the DFT code, 16 runs (95 to 193 atoms): 89 to 579 s each on 16 vCPUs (AMD EPYC, Intel Xeon).", "PBEsol residual resistivity in the DFT code, 6 runs (191 to 193 atoms): 317 to 812 s each on 16 vCPUs (AMD EPYC, Intel Xeon).", "RPBE residual resistivity in the DFT code, 6 runs (191 to 193 atoms): 243 to 623 s each on 16 vCPUs (AMD EPYC).", "LAK stresses of the perfect crystal, for its volume, in the DFT code (6 atoms): 20 s on 8 vCPUs (Intel Xeon).", "LAK residual resistivity in the DFT code, 6 runs (191 to 193 atoms): 310 to 580 s each on 16 vCPUs (AMD EPYC, Intel Xeon).", "r²SCAN single point on the perfect supercell in the DFT code, 2 runs (96 to 192 atoms): 15 to 34 s each on 16 vCPUs (AMD EPYC).", "PBEsol single point on the perfect supercell in the DFT code (192 atoms): 32 s on 16 vCPUs (AMD EPYC).", "RPBE single point on the perfect supercell in the DFT code (192 atoms): 42 s on 16 vCPUs (AMD EPYC).", "r²SCAN stresses of the perfect crystal, for its volume, in the DFT code (6 atoms): 16 s on 8 vCPUs (Intel Xeon)."]}